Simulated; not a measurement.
{"formula": "NpCl3", "space_group": "P6_3/m", "property": "magnetic ground state among collinear orders", "method": {"name": "r²SCAN+rVV10", "program": "dft", "known_error": "On compounds of Ce, Yb and the actinides in our tests, it told rightly whether a magnet has a net moment or is an antiferromagnet in 29 of 41, and gave moments to 30 of 43 that have no magnetic order."}, "notes": ["The moments are spins alone, and a site's is that within a sphere whose radius is about 0.4 of its atom's shortest bond.", "The values with spin–orbit coupling rest on a further run, with no atom moved and the spins started along c. All the others leave it out.", "A partly filled 5f shell has several states in r²SCAN, and a calculation can end in one that is up to 0.1 eV per atom above the lowest, with another gap and another ranking of the magnetic orders.", "The moments on neptunium are the spins alone, without the orbital moment, which opposes the spin and is usually as large or larger. The real moments on neptunium, and their order, may be quite different, or they may vanish.", "The fillings of the 5f orbitals in these states weren't compared, so some of the difference between them may not be a coupling of the spins.", "r²SCAN puts the filled 5f levels of neptunium too high and the empty ones too low, so the real gap may be much wider than r²SCAN's, as it was by 1.5 to 2 eV in our tests of three dioxides.", "With spin–orbit coupling a gap in r²SCAN+rVV10 is usually too narrow, so it needn't be nearer the real one than the gap without."], "caution": "Some of these results are doubtful; see the notes after them.", "structure": {"cell": {"a": 7.391, "c": 4.268}, "sites": [["Np", "2c", "1/3", "2/3", 0.25], ["Cl", "6h", 0.386, 0.0849, 0.25]], "relaxed_in": "r²SCAN+rVV10", "starting_structure": "a measured one from the Crystallography Open Database"}, "values": {"magnetic_order": "antiferromagnetic", "kind_of_order_is_decided_in_this_method": true, "net_moment_μB_per_formula_unit": 0.0, "site_moments_μB": {"Np": [3.75, -3.75]}, "with_spin_orbit": {"sizes_of_spin_moments_μB": {"Np": 3.63}}, "without_it_on_the_same_k_points": {"sizes_of_spin_moments_μB": {"Np": 3.75}}, "list_of_orders": [{"order": "the ground state's order (spins opposed in all of the Np–Np pairs at 4.30 Å, half at 4.76 Å and none at 7.35 Å)", "energy_meV_per_magnetic_atom": -191}, {"order": "spins opposed in all of the Np–Np pairs at 4.30 Å, half at 4.76 Å and 2/3 at 7.35 Å", "energy_meV_per_magnetic_atom": -190}, {"order": "parallel spins", "energy_meV_per_magnetic_atom": 0}, {"order": "spins opposed in none of the Np–Np pairs at 4.30 Å, 1/3 at 4.76 Å and 2/3 at 7.35 Å", "energy_meV_per_magnetic_atom": 1.6}]}, "measured": ["Measurements find no magnetic order, down to 2.7 K, from the magnetic susceptibility (Jones et al., The Journal of Chemical Physics, 1974)."], "ground_state": {"method": "r²SCAN+rVV10", "program": "dft", "energy_above_hull_meV_per_atom": 0}, "notes_on_the_results": {"notes": ["By their coarse meshes of k-points, the list's energies can be several meV off.", "Spins are opposed in all of the Np–Np pairs at 4.27 Å and in half at 4.77 Å. The spins form (001) layers 2.1 Å apart, two up and two down.", "This is the lowest state found from six collinear starts. The list's distances and energies, per Np, are from rougher runs with fewer k-points, on the structure relaxed from parallel spins. With the two compared states relaxed and with the full k-points, this state lies 193 meV per Np below parallel spins. The list leaves out further states, from +3.0 up.", "In its magnetic order, a distortion shifts atoms by up to 0.03 Å, which is averaged out in the structure that is given."]}}